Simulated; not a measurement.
{"formula": "La3Cu4Zn4", "space_group": "Immm", "property": "optical response and colour of a metal", "method": {"name": "r²SCAN", "program": "dft", "known_error": "In our tests on 21 metals, its reflectance near 633 nm missed the measured one by 4 percentage points in the median, but by 19 to 28 in copper, TiN and AuAl₂, and in an earlier test by 38 in VN."}, "notes": ["The spectrum is that of independent particles, without local fields or spin–orbit coupling. The free electrons' damping isn't calculated, but taken as 0.1 eV. The transitions between bands are smeared by 0.1 eV, and their lifetimes, which would smooth peaks and dips, are left out.", "A reflectance is a flat surface's at normal incidence, and the colour is that of its mirror reflection in daylight. They and ε are means over polarisations. The film is free-standing and has that mean ε, and the sunlight is AM1.5G. The sphere is far smaller than the wavelength, and a value for a range is a mean over photon energy. The dip is the lowest clear local minimum from 390 to 750 nm, and its place is only rough.", "r²SCAN puts the filled d bands of Cu too high, so any transitions from them begin too low, in a true metal by some tenths of an eV. r²SCAN misplaces the f levels of La, so the transitions from or to them are unreliable.", "The lowest plasmon is taken as the first energy at which ε₁ rises through zero with an ε₂ under 2, or under 5 if that zero is sharp. The strongest peak of energy loss can lie far higher. Over 8 eV ε₁ often grazes zero, so the plasmon can be many eV wide, and another zero could have counted. Its energy hasn't been tested against measurement."], "caution": "The crystal's structure or ground state is in some doubt; see the notes after the results.", "values": {"unscreened_plasma_energy_of_free_electrons_eV": 3.5, "least_unscreened_plasma_energy_over_polarisations_eV": 3.04, "polarisation_of_plasmon_and_onset": "along a", "lowest_plasmon_eV": 12.29, "interband_onset_eV": null, "reflectance_percent": {"450 nm": 57, "550 nm": 61, "633 nm": 64, "650 nm": 65}, "permittivity_at_633_nm": {"ε1": -10, "ε2": 15}, "dip_in_reflectance": {"wavelength_nm": 400, "reflectance_percent": 49}, "interband_ε2": {"0.5 eV": 136, "0.75 eV": 65, "1 eV": 43, "1.25 eV": 35, "1.5 eV": 24, "2 eV": 15, "3 eV": 9.5, "5 eV": 5.6}, "plasmonic_quality_−ε1/ε2_at_633_nm": 0.66, "colour_CIELAB": {"L*": 82, "a*": 0, "b*": 4, "C*": 4}, "sunlight_absorbed_by_an_opaque_piece_percent": 33, "daylight_through_a_10_nm_film_percent": 29, "width_of_hyperbolic_range_eV": 0.0, "absorption_of_a_small_sphere_in_water_um2_per_um3": {"400 to 700 nm": 21, "700 to 1350 nm": 4.2}, "mean_interband_ε2_from_800_to_2500_nm": 53}, "structure": {"cell": {"a": 4.273, "b": 7.107, "c": 14.139}, "sites": [["La", "2a", 0, 0, 0], ["La", "4j", 0.5, 0, 0.3676], ["Cu", "4h", 0, 0.18, 0.5], ["Cu", "4i", 0, 0, 0.2155], ["Zn", "8l", 0, 0.3161, 0.331]], "relaxed_in": "r²SCAN", "starting_structure": "a calculated one from the Alexandria database"}, "ground_state": {"method": "r²SCAN", "program": "dft", "energy_above_hull_meV_per_atom": 43, "magnetic_order": "none"}, "notes_on_the_results": {"notes": ["The free electrons' plasma energy is 3.50 eV (4.1 along a, 3.3 along b and 3.0 along c). The plasmon is given for light polarised along a, where the crystal conducts best. With the transitions between bands, the lowest plasmon lies at 12.29 eV, where that polarisation's ε₁ rises through zero and ε₂, with the free electrons' part, is 0.61.", "For light polarised along a, the ε₂ of the transitions between bands is already over 1 at 0.3 eV, the lowest energy that is looked at, so no onset is given. A clear window, in which it stays under 1 just above the plasmon, is looked for only where the plasmon lies under 5 eV.", "At 633 nm, by axis, ε is −11 + 14i along a, −3.4 + 13i along b and −16 + 19i along c. Depending on the polarisation, it reflects 67% along a, 53% along b and 72% along c, a contrast of 19 points.", "The absorption of a small sphere of it in water has no strong, clear peak between 0.5 and 5 eV, but rises to 79 μm² per μm³ by 5 eV. The sphere's plasmon needs ε₁ near −3.5 and a small ε₂.", "From 0.3 eV, the lowest energy that is looked at, to 0.36 eV, ε₁ is negative for one polarisation and positive for another. But to count as hyperbolic it has to be larger in size than ε₂ in both, and no such range is 0.05 eV wide. Within that stretch it comes nearest at 0.31 eV, where ε is −88 + 235i along a, −48 + 214i along b and 7.2 + 210i along c.", "The remaining notes are on the crystal's structure and ground state.", "Another structure of this formula, one from Alexandria in space group Immm too but with its atoms arranged differently, lies 13 meV per atom below the crystal."]}, "run_times": {"this_property": ["r²SCAN single point with independent-particle optics (11 atoms, 288 k-points, 144-point k-mesh for the optics, 180 bands, k·p interpolation between the k-points): 2.9 min on 4 vCPUs (Intel Xeon)."]}}